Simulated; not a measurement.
{"formula": "YAu2Sb", "space_group": "R3m", "property": "optical response and colour of a metal", "method": {"name": "r²SCAN", "program": "dft", "known_error": "In our tests on 21 metals, its reflectance near 633 nm missed the measured one by 4 percentage points in the median, but by 19 to 28 in copper, TiN and AuAl₂, and in an earlier test by 38 in VN."}, "notes": ["The spectrum is that of independent particles, without local fields or spin–orbit coupling. The free electrons' damping isn't calculated, but taken as 0.1 eV. The transitions between bands are smeared by 0.1 eV, and their lifetimes, which would smooth peaks and dips, are left out.", "A reflectance is a flat surface's at normal incidence, and the colour is that of its mirror reflection in daylight. They and ε are means over polarisations. The film is free-standing and has that mean ε, and the sunlight is AM1.5G. The sphere is far smaller than the wavelength, and a value for a range is a mean over photon energy. The dip is the lowest clear local minimum from 390 to 750 nm, and its place is only rough.", "r²SCAN puts the filled d bands of Au too high, so any transitions from them begin too low, in a true metal by some tenths of an eV.", "The lowest plasmon is taken as the first energy at which ε₁ rises through zero with an ε₂ under 2, or under 5 if that zero is sharp. The strongest peak of energy loss can lie far higher. Over 8 eV ε₁ often grazes zero, so the plasmon can be many eV wide, and another zero could have counted. Its energy hasn't been tested against measurement."], "structure": {"cell": {"a": 4.647, "c": 15.519}, "sites": [["Y", "3a", 0, 0, 0], ["Au", "3a", 0, 0, 0.2287], ["Au", "3a", 0, 0, 0.4093], ["Sb", "3a", 0, 0, 0.8023]], "relaxed_in": "r²SCAN", "starting_structure": "a calculated one from the Alexandria database"}, "values": {"unscreened_plasma_energy_of_free_electrons_eV": 2.42, "least_unscreened_plasma_energy_over_polarisations_eV": 2.1, "polarisation_of_plasmon_and_onset": "along c", "lowest_plasmon_eV": 11.96, "interband_onset_eV": null, "reflectance_percent": {"450 nm": 49, "550 nm": 55, "633 nm": 53, "650 nm": 53}, "permittivity_at_633_nm": {"ε1": 5.1, "ε2": 24}, "dip_in_reflectance": {"wavelength_nm": 410, "reflectance_percent": 47}, "interband_ε2": {"0.5 eV": 16, "0.75 eV": 24, "1 eV": 25, "1.25 eV": 30, "1.5 eV": 29, "2 eV": 23, "3 eV": 14, "5 eV": 6.8}, "colour_CIELAB": {"L*": 78, "a*": -2, "b*": 4, "C*": 5}, "sunlight_absorbed_by_an_opaque_piece_percent": 46, "daylight_through_a_10_nm_film_percent": 21, "width_of_hyperbolic_range_eV": 0.0, "absorption_of_a_small_sphere_in_water_um2_per_um3": {"400 to 700 nm": 14, "700 to 1350 nm": 4.1}, "mean_interband_ε2_from_800_to_2500_nm": 26}, "ground_state": {"method": "r²SCAN", "program": "dft", "energy_above_hull_meV_per_atom": 98, "magnetic_order": "none"}, "notes_on_the_results": {"notes": ["The free electrons' plasma energy is 2.42 eV (2.1 across c and 3.0 along c). The plasmon is given for light polarised along c, where the crystal conducts best. That polarisation's ε₁ first rises through zero at 0.41 eV, but with an ε₂ of 29 that is too damped to count as a plasmon. The lowest zero that is sharp, or has little loss, is the plasmon at 11.96 eV.", "Up to 8 eV, the mean ε₂ of the transitions between bands has a local peak of 32 at 1.4 eV. For light polarised along c, the ε₂ of the transitions between bands is already over 1 at 0.3 eV, the lowest energy that is looked at, so no onset is given. A clear window, in which it stays under 1 just above the plasmon, is looked for only where the plasmon lies under 5 eV.", "At 633 nm, depending on the polarisation, it reflects 56% across c and 48% along c, a contrast of 7 points by the unrounded values.", "The absorption of a small sphere of it in water has no strong, clear peak between 0.5 and 5 eV, but rises to 66 μm² per μm³ by 5 eV. The sphere's plasmon needs ε₁ near −3.5 and a small ε₂.", "From 5.03 eV to 5.42 eV, ε₁ is negative for one polarisation and positive for another, and that is the widest of several such stretches. But to count as hyperbolic it has to be larger in size than ε₂ in both, and no such range is 0.05 eV wide. Within that stretch it comes nearest at 5.16 eV, where ε is −1.0 + 6.8i across c and 0.97 + 6.3i along c."]}, "run_times": {"this_property": ["r²SCAN single point with independent-particle optics (4 atoms, 675 k-points, 66 bands, k·p interpolation between the k-points): 50 s on 4 vCPUs (Intel Xeon)."]}}